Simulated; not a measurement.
{"formula": "CsTl2Sb2Cl9", "space_group": "P-3m1", "property": "effective masses", "method": {"name": "r²SCAN+rVV10 without spin–orbit coupling or phonons, as the bare bands' conductivity masses, averaged over each edge's carriers at 300 K", "program": "The DFT code and BoltzTraP2 26.3.1", "known_error": "Without spin–orbit coupling, masses in compounds of Tl, Pb, Bi, Po or At can be far off, and in our tests on two lead chalcogenides were about four times the measured ones or more."}, "notes": ["A carrier's mass is the harmonic mean over directions.", "The distance to the next band is the least at one k-point, among the states within 0.1 eV of the edge.", "Spin–orbit coupling on its heavy atoms can change the masses markedly.", "Coordinates of k are in the reciprocal axes of the conventional cell.", "The remaining notes are on the crystal's structure and ground state.", "Without spin–orbit coupling, the gap in r²SCAN+rVV10 of a halide of Tl or Pb is typically about 10% too narrow.", "With spin–orbit coupling a gap in r²SCAN+rVV10 is usually too narrow, so it needn't be nearer the real one than the gap without."], "structure": {"cell": {"a": 7.362, "c": 9.059}, "sites": [["Cs", "1a", 0, 0, 0], ["Tl", "2d", "1/3", "2/3", 0.357], ["Sb", "2d", "1/3", "2/3", 0.8074], ["Cl", "3e", 0.5, 0, 0], ["Cl", "6i", 0.1701, 0.8299, 0.6518]], "relaxed_in": "r²SCAN+rVV10", "starting_structure": "a calculated one, made by putting other elements into a structure from the Materials Project or the Crystallography Open Database and relaxing it with the learned potential PET-OMat"}, "values": {"electron_mass_mₑ": 0.76, "electron_masses_by_direction_mₑ": {"in the ab plane": 0.93, "along c": 0.55}, "electron_density_of_states_mass_mₑ": 2.5, "effective_density_of_conduction_states_at_300_K_per_cm3": 9.7e+19, "conduction_bottom_at": "near k = (0, 0.17, 0.42)", "distance_to_the_next_conduction_band_eV": 0.0, "hole_mass_mₑ": 0.71, "hole_masses_by_direction_mₑ": {"in the ab plane": 1.2, "along c": 0.39}, "hole_density_of_states_mass_mₑ": 0.84, "effective_density_of_valence_states_at_300_K_per_cm3": 1.9e+19, "valence_top_at": "Γ", "distance_to_the_next_valence_band_eV": 2.1}, "ground_state": {"method": "r²SCAN+rVV10", "program": "dft", "energy_above_hull_meV_per_atom": 24, "magnetic_order": "none"}, "run_times": {"this_property": ["r²SCAN+rVV10 single point with band energies, 6 runs (14 atoms, 18 k-points): from 3 s (bands at 24 k-points) to 22 s (bands at 251 k-points) on 16 vCPUs, summing to 78 s.", "r²SCAN+rVV10 single point with band energies (14 atoms, 18 k-points, bands at 1 k-point): 10 s on 4 vCPUs (Intel Xeon).", "BoltzTraP2, band interpolation and Boltzmann transport (14 atoms, 4 bands, 551 irreducible k-points): 8 s on 4 vCPUs (AMD EPYC).", "Together these used 22 vCPU-minutes."]}}